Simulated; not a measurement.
{"formula": "V4CoGaC2", "space_group": "P-6m2", "property": "electric field gradients and quadrupole couplings", "method": {"name": "r²SCAN", "program": "dft", "known_error": "In our tests on 74 crystals, none a known magnet or with a U, 83 quadrupole couplings lay typically 10% from the measured ones, but small ones can be far off, and in four salts with nearly degenerate d orbitals Fe's Mössbauer splittings were mostly 1.6 to 3 times too large."}, "notes": ["The gradients are for atoms at rest. Vzz is the tensor's principal value of largest size. A coupling is the size of eQVzz/h, for the isotope's tabulated quadrupole moment Q (Stone, IAEA, INDC(NDS)-0833, 2021). A site's number counts its element's sites in the structure's order.", "The remaining notes are on the crystal's structure and ground state.", "r²SCAN puts the magnetic metals Cr, Fe and Co too low in energy beside many of their compounds, so one that has been made can seem unstable, most of all where that element is among its competing phases.", "A non-collinear magnetic order, of which none was calculated, may be lower.", "r²SCAN can give a metal moments that are too large, or that the real one lacks, and can choose the wrong order."], "caution": "Some of these results are doubtful; see the notes after them.", "values": {"sites": {"V1": {"Vzz_1e21_V_per_m2": 1.35, "asymmetry": 0.02, "isotope": "51V", "quadrupole_coupling_size_MHz": 1.7, "highest_NQR_line_MHz": 0.364}, "V2": {"Vzz_1e21_V_per_m2": 1.02, "asymmetry": 0.44, "isotope": "51V", "quadrupole_coupling_size_MHz": 1.28, "highest_NQR_line_MHz": 0.27}, "Co": {"Vzz_1e21_V_per_m2": -4.37, "asymmetry": 0.62, "isotope": "59Co", "quadrupole_coupling_size_MHz": 44.4, "highest_NQR_line_MHz": 9.13}, "Ga": {"Vzz_1e21_V_per_m2": -12.4, "asymmetry": 0.01, "Vzz_axis": "along c", "isotope": "69Ga", "quadrupole_coupling_size_MHz": 51.4, "highest_NQR_line_MHz": 25.7}, "C": {"Vzz_1e21_V_per_m2": 0.1, "asymmetry": 0.2}}}, "structure": {"cell": {"a": 2.875, "c": 12.616}, "sites": [["V", "2g", 0, 0, 0.3329], ["V", "2h", "1/3", "2/3", 0.1536], ["Co", "1a", 0, 0, 0], ["Ga", "1d", "1/3", "2/3", 0.5], ["C", "2i", "2/3", "1/3", 0.2436]], "relaxed_in": "r²SCAN", "starting_structure": "a calculated one from the Open Quantum Materials Database"}, "ground_state": {"method": "r²SCAN", "program": "dft", "energy_above_hull_meV_per_atom": 84, "magnetic_order": "antiferromagnetic"}, "notes_on_the_results": {"notes": ["By Löwdin's projections, Ga's p orbital along the axis of Vzz holds 1.02 electrons, and the two across it 0.68 each on average. These counts move charge from anions to cations, so they compare only between sites with like neighbours, and to about 0.03 electron. In our tests such counts followed large changes of a gradient, but not always those of about 10%.", "At V1, V2, Co and C, a coarser mesh of k-points may change the gradient by up to a quarter, or by 0.04 × 10²¹ V/m² where it is small.", "The gradients are those of the magnetic state, whose order, uneven filling of the orbitals or slight distortion can give a site a gradient or an asymmetry that the structure's symmetry forbids. Where it makes a site's atoms differ, the largest is given. Vzz runs from +1.28 to +1.35 at V1, from +0.67 to +1.02 at V2, from −4.37 to −3.27 at Co and from +0.08 to +0.10 at C. An NQR line leaves out the hyperfine field of that order, which would split it.", "The remaining notes are on the crystal's structure and ground state.", "In its magnetic order, a distortion shifts atoms by up to 0.06 Å, which is averaged out in the structure that is given."]}, "run_times": {"this_property": ["r²SCAN single point with electric field gradients, 2 runs (32 atoms, spin-polarised): 3.0 min (168 k-points) and 4.8 min (288 k-points) on 16 vCPUs (AMD EPYC).", "r²SCAN single point (32 atoms, 400 k-points, spin-polarised): 10 min on 16 vCPUs (AMD EPYC).", "Together these used 4.8 vCPU-hours."]}}